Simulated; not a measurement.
{"formula": "Tl3AsSe3", "space_group": "R3m", "property": "the band gap as a Kohn–Sham gap plus an explicit derivative discontinuity", "method": {"name": "the GLLB-SC potential, starting from the crystal as relaxed in r²SCAN+rVV10", "program": "GPAW 26.7.0", "run_in": "GLLB-SC", "in_general": "Kuisma and colleagues' potential (2010) models exact exchange, and jumps when an electron is added. It runs self-consistently on the ground state's structure, in any antiferromagnetic order, without spin–orbit coupling. Against measured gaps (Tran and Blaha's list, 2017), at measured cells, ours err by 0.35 eV without bias for 29 common s–p semiconductors. They average 0.8 eV too high for 19 wide-gap insulators, and 0.9 too low for four copper(I) compounds. GPAW gives the levels and the discontinuity, and our own scripts find the band edges. Any check in JDFTx uses pseudopotentials from an atomic solver of our own, since it can't read GPAW's files."}, "structure": {"cell": {"a": 9.901, "c": 7.114}, "sites": [["Tl", "9b", 0.1288, 0.8712, 0], ["As", "3a", 0, 0, 0.5906], ["Se", "9b", 0.1257, 0.8743, 0.4428]], "relaxed_in": "r²SCAN+rVV10", "starting_structure": "a calculated one from the Materials Project"}, "values": {"band_gap_in_GLLB-SC_in_eV": 1.35, "excess_of_the_least_direct_gap_over_the_band_gap_in_GLLB-SC_in_eV": 0}, "notes_on_the_results": {"notes": ["Band gap in GLLB-SC, by GPAW, on the structure that r²SCAN+rVV10 gave: 1.35 eV, direct, at the zone-boundary point k = (0, 1, 0.5). Here k is in the reciprocal axes of the conventional cell.", "The Kohn–Sham levels lie 0.91 eV apart, and the derivative discontinuity raises the empty ones by 0.44 eV.", "Band gap in r²SCAN+rVV10 itself, by our DFT code in the ground state: 0.74 eV, direct, at the zone-boundary point k = (0, 1, 0.5)."]}, "run_times": {"this_calculation": ["GPAW, GLLB-SC ground state and band-edge search (7 atoms, 100 k-points): 82 s on 16 vCPUs (AMD EPYC)."]}}